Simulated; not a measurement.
{"formula": "Mg2TiO4", "space_group": "Fd-3m", "property": "point defect", "of": {"defect": "Ti on Mg's site"}, "method": {"name": "DD-RSH-CAM supercell at one k-point, with the atoms held where r²SCAN left them after a search in PBEsol, and corrected for its size", "program": "VASP 6.6.1, with our DFT code for the band gap and the permittivities, and pydefect 0.10.1 for the correction"}, "notes": ["VASP then ran DD-RSH-CAM on six of the defect's structures and on the perfect cell, with the atoms held. Those are the states that were stable in r²SCAN or might become so, with any other spin that lay lowest in PBEsol but that neither of the two could hold, and the hybrid hasn't tested any other charge. The valence-band top is the perfect cell's highest level, moved by r²SCAN's step from its k-point to the true top, and the gap of 8.3 eV is DD-RSH-CAM's by our DFT code. DD-RSH-CAM's share of exact exchange falls from 100% at short range to 28% at long range, which is the inverse of the crystal's electronic permittivity, and is half way between at 0.3 Å. Where a band edge is made of d levels whose shell isn't full, DD-RSH-CAM's gap can be far too wide: by 1 to 3 eV in the monoxides from MnO to NiO (Liu et al., 2020, J. Phys.: Condens. Matter 32, 015502). In our tests it is 0.7 eV too wide in TiO₂, whose shell is empty, and in LiCoO₂, whose cobalt has no moment, it is 6.5 eV where HSE06 gives 4.2.", "The remaining notes are on the crystal's structure and ground state.", "In a wide-gap oxide of Ti, V, Nb, Ta, Mo or W, the gap in r²SCAN is typically 0 to 15% below the measured edge of absorption, by our tests."], "caution": "Some of these results are doubtful; see the notes after them.", "values": {"stable_charges": null, "transition_levels": null}, "structure": {"origin_choice": 2, "cell": {"a": 8.378}, "sites": [["Mg", "16c", 0, 0, 0], ["Ti", "8b", 0.375, 0.375, 0.375], ["O", "32e", 0.2482, 0.2482, 0.2482]], "relaxed_in": "r²SCAN", "starting_structure": "a calculated one from the Open Quantum Materials Database"}, "ground_state": {"method": "r²SCAN", "program": "our DFT code", "energy_above_hull_meV_per_atom": 0, "magnetic_order": "none"}, "notes_on_the_results": {"notes": ["Charges from +2 to −4 were calculated, in a supercell of 84 atoms whose images lie 10.3 Å apart. There, at one mean-value k-point, away from Γ, VASP relaxed 25 defect structures with PBEsol, and then, with r²SCAN, the best at each charge that the defect held. A relaxation stops, often at its first step in the second functional, once it is predicted to gain under 4 meV more in the first or 8 meV in the second, and that gain is counted. One that runs out of steps may have up to 50 meV left. The size correction (after Kumagai and Oba) uses a static permittivity of 9.6.", "Its levels in DD-RSH-CAM aren't settled, since not every run finished soundly.", "Counting from the valence-band top, the study from r²SCAN's energies, in HSE06's gap of 6.3 eV, has (+2/+1) at 3.58 eV; (+1/0) at 4.87 eV; (0/−1) at 5.82 eV. That puts (+2/+1) 2.72 eV, (+1/0) 1.43 eV and (0/−1) 0.48 eV below HSE06's conduction-band bottom. Not all of that study's levels are settled.", "These further numbers aren't settled. By DD-RSH-CAM's own states, at +2, +1, 0, −1 and −2, (+2/+1) lies 3.96 eV above the valence-band top, (+1/−1) lies 2.04 eV below the conduction-band bottom and (−1/−2) lies 1.46 eV below the conduction-band bottom."], "on_the_method": {"known_error": "This sort of defect wasn't checked systematically, but donors' levels deeper than 0.1 eV were 0.4 eV from measured ones on average, and anion vacancies' 0.2 eV."}}, "run_times": {"this_property": ["Our DFT code, r²SCAN DFPT permittivity and Born charges with their ground state (14 atoms, 4×4×4 k-mesh, further k-points of its own for the field's response): 15 s on 4 vCPUs (AMD EPYC).", "Our DFT code, RPA@r²SCAN dielectric matrix at one q-point with its ground state (14 atoms, 4 k-points, 1,320 empty bands, 150 eV screening cutoff): 11 s on 16 vCPUs (Intel Xeon).", "Our DFT code, DD-RSH-CAM single point (14 atoms, 4×4×4 k-mesh): 28 s on 16 vCPUs (Intel Xeon).", "Our DFT code, DD-RSH-CAM's screened stand-in single point with band energies (14 atoms, 4×4×4 k-mesh, bands at 1 k-point): 24 s on 16 vCPUs (Intel Xeon).", "Our DFT code, r²SCAN single point (14 atoms, 4×4×4 k-mesh): 5 s on 4 vCPUs (AMD EPYC).", "Our DFT code, HSE06 single point with band energies (14 atoms, 4×4×4 k-mesh, bands at 1 k-point): 31 s on 16 vCPUs (AMD EPYC).", "Our DFT code, r²SCAN single point with band energies (14 atoms, 5×5×5 k-mesh, bands at 4 k-points): 9 s on 4 vCPUs (AMD EPYC).", "Our DFT code, r²SCAN DFPT Γ-point phonons, permittivity and Born charges with their ground state (14 atoms, 4×4×4 k-mesh, further k-points of its own for the field's response): 22 s on 16 vCPUs (AMD EPYC).", "pydefect, finite-size charge corrections, 29 runs: 2 to 3 s each on 4 vCPUs (AMD EPYC), summing to 70 s.", "Its runs, timed or not, include those on the perfect crystal, and the semilocal search for the defect's structures."]}}